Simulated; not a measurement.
{"formula": "NaLaNb2O7", "space_group": "I-4m2", "property": "orbital make-up of the electronic states", "method": {"name": "r²SCAN, with Löwdin's projections of the states", "program": "our DFT code", "known_error": "In our tests on 61 crystals, our DFT code and VASP agreed within 0.05 eV on a centre and 1 point on a share nine times in ten, but another choice of orbitals often changes a share by 10 to 60% of itself, and typically moves a centre by 0.1 eV, or by 0.3 for an early metal's d and 0.7 for a metal's p."}, "notes": ["Our DFT code projects the states on free atoms' orbitals, made orthogonal by Löwdin's method, and our own script averages over energy, so counts and shares are approximate.", "A shell's centre is the mean energy of the middle 80% of its filled states, over all its element's atoms, and its marks are the means around their 10% and 90% points. Its count includes its share of the bonds, so a formally empty shell has one too.", "What a shell has below the lowest energy that is counted, as in the 2s bands of N, O and F, is left out, so its count can be short.", "Energies are from the valence-band top, and states are counted down to −12 eV. A shell may have gaps between its marks, so its centre is a mean and needn't be a level. Weight in a distant band can pull a mark far out, and the centre too.", "The shares of the highest filled and the lowest empty state are means over any states that are degenerate with them. Those within 0.3 eV can differ, since a flatter band nearby can outweigh that state.", "The rest of the states lies in shells that aren't named, such as most elements' outer s, or in no orbital, as between the atoms. Most metals' empty p shells aren't projected on, so their neighbours' counts and shares take in part of that weight.", "The d shell of La is wide enough to take in part of the neighbours' states, so its weight in the filled states can be too high.", "The f shell of La is empty in the free atom, so its count is mixed in from other states, and its weight in the filled states depends much on the projection.", "The remaining notes are on the crystal's structure and ground state.", "The gap in r²SCAN is typically 20 to 30% too narrow, by our tests."], "values": {"filled_shells": {"La 5d": {"electrons_per_atom": 1.1, "centre_eV": -2.75, "lower_mark_eV": -4.7, "upper_mark_eV": -0.7}, "La 4f": {"electrons_per_atom": 0.2, "centre_eV": -1.65, "lower_mark_eV": -4.0, "upper_mark_eV": -0.3}, "Nb 4d": {"electrons_per_atom": 2.5, "centre_eV": -3.85, "lower_mark_eV": -5.2, "upper_mark_eV": -2.0}, "O 2p": {"electrons_per_atom": 4.9, "centre_eV": -2.37, "lower_mark_eV": -4.7, "upper_mark_eV": -0.6}}, "shares_within_0.3_eV_of_the_valence_band_top_percent": {"O 2p": 93, "La 5d": 2, "La 4f": 2, "Nb 4d": 1, "the rest": 2}, "shares_within_0.3_eV_of_the_conduction_band_bottom_percent": {"Nb 4d": 93, "O 2p": 3, "La 5d": 2, "La 4f": 1, "the rest": 1}, "shares_of_the_highest_filled_state_percent": {"O 2p": 95, "La 4f": 3, "the rest": 2}, "shares_of_the_lowest_empty_state_percent": {"Nb 4d": 96, "La 5d": 3}}, "structure": {"cell": {"a": 3.889, "c": 21.342}, "sites": [["Na", "2a", 0, 0, 0], ["La", "2c", 0, 0.5, 0.25], ["Nb", "4f", 0, 0.5, 0.6432], ["O", "2d", 0, 0.5, 0.75], ["O", "4e", 0, 0, 0.1626], ["O", "4e", 0, 0, 0.3361], ["O", "4f", 0, 0.5, 0.56]], "relaxed_in": "r²SCAN", "starting_structure": "a calculated one from the Materials Project"}, "ground_state": {"method": "r²SCAN", "program": "our DFT code", "energy_above_hull_meV_per_atom": 53, "magnetic_order": "none"}, "run_times": {"this_property": ["Our DFT code, r²SCAN single point with density of states (11 atoms, 7×7×7 k-mesh, 15×15×15 k-mesh for the density of states): 27 s on 16 vCPUs (Intel Xeon)."]}}